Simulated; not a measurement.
{"series": "A free film of monoclinic (P2₁/c) ZrO2 with (-111) faces, 6 layers of cations thick, at its crystal's own lattice, bare, doped with 1 × (a dopant's neutral group) in the cell", "what_changes": "the dopant", "about": "These values are gathered from the members' own records, and the series may have further members that aren't given here. A pair of members is compared in the methods that have both. The methods disagree on it if two put it in opposite orders, each by more than any stated margin, and it's otherwise too close to tell if one is within that margin. Signs are counted likewise. A percentage is null where the mean size is within the margin. Agreement between methods doesn't show that they're right.", "quantities": [{"quantity": "the segregation energy from the middle to the top layer, in eV for each atom of the first-named dopant", "methods_and_checks": ["Single points, in VASP unless another code is named, on r²SCAN+rVV10 structures that the learned potential PET-MAD searched, at 0 K with static nuclei. One-shot HSE06 is HSE06's energy and levels on r²SCAN+rVV10's orbitals, without self-consistency. Each member is in the lowest form that was found to keep its phase and its dopants' depth, and their sites in those needn't be alike. r²SCAN+rVV10's segregation energies, against 4 estimated from annealed surfaces (Y in ZrO2 and Al2O3, Ca in MgO and Mg in Al2O3): 143% off on average (our mark is 50%), and 3 are too large in size; 4 of 4 have the right sign. This missed our marks. Their trends across dopants, and the solution energies, are unchecked. A search with twice the effort, from another seed, found a lower form, by over 0.05 eV a cell, in 3 of 35 of the dopants' depths that keep their phase. The largest gain was 1.05 eV a cell, or 70% of their mean solution energy."], "members": [{"member": "1 N for O and 1 F for O", "r²SCAN+rVV10": -0.707, "r²SCAN": -0.684, "PBEsol": -0.674, "LDA": -0.654, "one-shot HSE06": -0.691}, {"member": "2 N for O and 1 O vacancy", "note": "Its record lists doubts. With the dopants in the second layer, the O vacancy has ended at or partly at the top face, so the values there include its own segregation.", "r²SCAN+rVV10": -0.543, "r²SCAN": -0.512, "PBEsol": -0.49, "LDA": -0.535, "one-shot HSE06": -0.49}, {"member": "1 Ba for Zr and 1 O vacancy", "r²SCAN+rVV10": -2.892, "r²SCAN": -2.892, "PBEsol": -2.743, "LDA": -2.81, "one-shot HSE06": -2.975}, {"member": "1 Be for Zr and 1 O vacancy", "note": "Its record lists doubts. With the dopants in the second layer, the O vacancy has ended at or partly at the top face, so the values there include its own segregation.", "r²SCAN+rVV10": -2.121, "r²SCAN": -1.972, "PBEsol": -1.881, "LDA": -2.035, "one-shot HSE06": -1.952}, {"member": "1 Ca for Zr and 1 O vacancy", "note": "Its record lists doubts. With the dopants in the second layer, the O vacancy has ended at or partly at the top face, so the values there include its own segregation.", "r²SCAN+rVV10": -2.061, "r²SCAN": -1.966, "PBEsol": -1.933, "LDA": -2.066, "one-shot HSE06": -1.981}, {"member": "1 Mg for Zr and 1 O vacancy", "note": "Its record lists doubts. With the dopants in the second layer, the O vacancy has ended at or partly at the top face, so the values there include its own segregation.", "r²SCAN+rVV10": -1.708, "r²SCAN": -1.61, "PBEsol": -1.58, "LDA": -1.729, "one-shot HSE06": -1.613}, {"member": "1 Sr for Zr and 1 O vacancy", "note": "Its record lists doubts. With the dopants in the second layer, the O vacancy has ended at or partly at the top face, so the values there include its own segregation.", "r²SCAN+rVV10": -2.407, "r²SCAN": -2.346, "PBEsol": -2.308, "LDA": -2.428, "one-shot HSE06": -2.39}, {"member": "1 Zn for Zr and 1 O vacancy", "r²SCAN+rVV10": -1.847, "r²SCAN": -1.724, "PBEsol": -1.708, "LDA": -1.914, "one-shot HSE06": -1.73}, {"member": "1 Al for Zr and 1 F for O", "r²SCAN+rVV10": -1.017, "r²SCAN": -1.016, "PBEsol": -0.956, "LDA": -0.928, "one-shot HSE06": -1.07}, {"member": "1 Al for Zr and 1 interstitial H", "r²SCAN+rVV10": -1.223, "r²SCAN": -1.222, "PBEsol": -1.126, "LDA": -1.139, "one-shot HSE06": -1.282}, {"member": "1 La for Zr and 1 F for O", "r²SCAN+rVV10": -2.375, "r²SCAN": -2.371, "PBEsol": -2.227, "LDA": -2.266, "one-shot HSE06": -2.465}, {"member": "1 La for Zr and 1 interstitial H", "r²SCAN+rVV10": -2.509, "r²SCAN": -2.532, "PBEsol": -2.339, "LDA": -2.389, "one-shot HSE06": -2.663}, {"member": "1 Y for Zr and 1 interstitial H", "r²SCAN+rVV10": -1.591, "r²SCAN": -1.586, "PBEsol": -1.444, "LDA": -1.448, "one-shot HSE06": -1.665}, {"member": "2 Al for Zr and 1 O vacancy", "note": "Its record lists doubts.", "r²SCAN+rVV10": -0.672, "r²SCAN": -0.614, "PBEsol": -0.568, "LDA": -0.596, "one-shot HSE06": -0.561}, {"member": "2 Dy for Zr and 1 O vacancy", "note": "Its record lists doubts. With the dopants in the second layer, the O vacancy has ended at or partly at the top face, so the values there include its own segregation.", "r²SCAN+rVV10": -0.974, "r²SCAN": -0.96, "PBEsol": -0.921, "LDA": -0.951, "one-shot HSE06": -0.969}, {"member": "2 Ga for Zr and 1 O vacancy", "note": "Its record lists doubts. With the dopants in the second layer, the O vacancy has ended at or partly at the top face, so the values there include its own segregation.", "r²SCAN+rVV10": -0.745, "r²SCAN": -0.695, "PBEsol": -0.708, "LDA": -0.782, "one-shot HSE06": -0.704}, {"member": "2 Gd for Zr and 1 O vacancy", "note": "Its record lists doubts. With the dopants in the second layer, the O vacancy has ended at or partly at the top face, so the values there include its own segregation.", "r²SCAN+rVV10": -1.038, "r²SCAN": -1.028, "PBEsol": -0.992, "LDA": -1.023, "one-shot HSE06": -1.045}, {"member": "2 In for Zr and 1 O vacancy", "note": "Its record lists doubts. With the dopants in the second layer, the O vacancy has ended at or partly at the top face, so the values there include its own segregation.", "r²SCAN+rVV10": -0.864, "r²SCAN": -0.811, "PBEsol": -0.83, "LDA": -0.903, "one-shot HSE06": -0.799}, {"member": "2 La for Zr and 1 O vacancy", "note": "Its record lists doubts. With the dopants in the second layer, the O vacancy has ended at or partly at the top face, so the values there include its own segregation.", "r²SCAN+rVV10": -1.388, "r²SCAN": -1.409, "PBEsol": -1.345, "LDA": -1.367, "one-shot HSE06": -1.468}, {"member": "2 Lu for Zr and 1 O vacancy", "note": "Its record lists doubts. With the dopants in the second layer, the O vacancy has ended at or partly at the top face, so the values there include its own segregation.", "r²SCAN+rVV10": -0.799, "r²SCAN": -0.741, "PBEsol": -0.718, "LDA": -0.785, "one-shot HSE06": -0.735}, {"member": "2 Nd for Zr and 1 O vacancy", "note": "Its record lists doubts. With the dopants in the second layer, the O vacancy has ended at or partly at the top face, so the values there include its own segregation.", "r²SCAN+rVV10": -1.2, "r²SCAN": -1.194, "PBEsol": -1.153, "LDA": -1.172, "one-shot HSE06": -1.208}, {"member": "2 Sc for Zr and 1 O vacancy", "note": "Its record lists doubts. With the dopants in the second layer, the O vacancy has ended at or partly at the top face, so the values there include its own segregation.", "r²SCAN+rVV10": -0.663, "r²SCAN": -0.592, "PBEsol": -0.571, "LDA": -0.649, "one-shot HSE06": -0.559}, {"member": "2 Sm for Zr and 1 O vacancy", "note": "Its record lists doubts. With the dopants in the second layer, the O vacancy has ended at or partly at the top face, so the values there include its own segregation.", "r²SCAN+rVV10": -1.139, "r²SCAN": -1.134, "PBEsol": -1.09, "LDA": -1.114, "one-shot HSE06": -1.143}, {"member": "2 Y for Zr and 1 O vacancy", "note": "Its record lists doubts. With the dopants in the second layer, the O vacancy has ended at or partly at the top face, so the values there include its own segregation.", "r²SCAN+rVV10": -1.004, "r²SCAN": -0.979, "PBEsol": -0.949, "LDA": -0.992, "one-shot HSE06": -0.986}, {"member": "1 Ce for Zr", "r²SCAN+rVV10": -0.925, "r²SCAN": -0.936, "PBEsol": -0.873, "LDA": -0.892, "one-shot HSE06": -0.919}, {"member": "1 Ge for Zr", "r²SCAN+rVV10": -0.689, "r²SCAN": -0.574, "PBEsol": -0.511, "LDA": -0.504, "one-shot HSE06": -0.434}, {"member": "1 Hf for Zr", "r²SCAN+rVV10": 0.074, "r²SCAN": 0.069, "PBEsol": 0.06, "LDA": 0.06, "one-shot HSE06": 0.054}, {"member": "1 Si for Zr", "r²SCAN+rVV10": -1.146, "r²SCAN": -1.111, "PBEsol": -1.111, "LDA": -1.158, "one-shot HSE06": -1.22}, {"member": "1 Sn for Zr", "r²SCAN+rVV10": -0.308, "r²SCAN": -0.316, "PBEsol": -0.347, "LDA": -0.351, "one-shot HSE06": -0.32}, {"member": "1 Ti for Zr", "r²SCAN+rVV10": -0.168, "r²SCAN": -0.172, "PBEsol": -0.18, "LDA": -0.17, "one-shot HSE06": -0.228}, {"member": "1 Nb for Zr and 1 N for O", "r²SCAN+rVV10": -0.445, "r²SCAN": -0.462, "PBEsol": -0.445, "LDA": -0.447, "one-shot HSE06": -0.497}, {"member": "1 Ta for Zr and 1 N for O", "r²SCAN+rVV10": -0.388, "r²SCAN": -0.412, "PBEsol": -0.391, "LDA": -0.39, "one-shot HSE06": -0.439}], "agreement": {"margin": 0.03, "all methods": {"on_each_member's_sign": {"agree": 32, "disagree": 0}, "on_each_pair's_order": {"agree": 469, "disagree": 8, "too_close_to_tell": 19}}, "r²SCAN against r²SCAN+rVV10": {"on_each_member's_sign": {"agree": 32, "disagree": 0}, "on_each_pair's_order": {"agree": 482, "disagree": 0, "too_close_to_tell": 14}, "mean_difference": 0.0306, "mean_absolute_difference_as_percent_of_the_mean_size": 3.2, "mean_absolute_difference_in_changes_between_members_as_percent_of_their_mean_size": 6.1}, "PBEsol against r²SCAN+rVV10": {"on_each_member's_sign": {"agree": 32, "disagree": 0}, "on_each_pair's_order": {"agree": 483, "disagree": 1, "too_close_to_tell": 12}, "mean_difference": 0.0759, "mean_absolute_difference_as_percent_of_the_mean_size": 6.8, "mean_absolute_difference_in_changes_between_members_as_percent_of_their_mean_size": 8.7}, "LDA against r²SCAN+rVV10": {"on_each_member's_sign": {"agree": 32, "disagree": 0}, "on_each_pair's_order": {"agree": 476, "disagree": 3, "too_close_to_tell": 17}, "mean_difference": 0.0298, "mean_absolute_difference_as_percent_of_the_mean_size": 3.9, "mean_absolute_difference_in_changes_between_members_as_percent_of_their_mean_size": 7.8}, "one-shot HSE06 against r²SCAN+rVV10": {"on_each_member's_sign": {"agree": 32, "disagree": 0}, "on_each_pair's_order": {"agree": 478, "disagree": 4, "too_close_to_tell": 14}, "mean_difference": 0.0105, "mean_absolute_difference_as_percent_of_the_mean_size": 5.6, "mean_absolute_difference_in_changes_between_members_as_percent_of_their_mean_size": 11.6}}}, {"quantity": "the segregation energy from the middle to the second layer, in eV for each atom of the first-named dopant", "methods_and_checks": ["Single points, in VASP unless another code is named, on r²SCAN+rVV10 structures that the learned potential PET-MAD searched, at 0 K with static nuclei. One-shot HSE06 is HSE06's energy and levels on r²SCAN+rVV10's orbitals, without self-consistency. Each member is in the lowest form that was found to keep its phase and its dopants' depth, and their sites in those needn't be alike. r²SCAN+rVV10's segregation energies, against 4 estimated from annealed surfaces (Y in ZrO2 and Al2O3, Ca in MgO and Mg in Al2O3): 143% off on average (our mark is 50%), and 3 are too large in size; 4 of 4 have the right sign. This missed our marks. Their trends across dopants, and the solution energies, are unchecked. A search with twice the effort, from another seed, found a lower form, by over 0.05 eV a cell, in 3 of 35 of the dopants' depths that keep their phase. The largest gain was 1.05 eV a cell, or 70% of their mean solution energy."], "members": [{"member": "1 N for O and 1 F for O", "r²SCAN+rVV10": -0.109, "r²SCAN": -0.1, "PBEsol": -0.093, "LDA": -0.114, "one-shot HSE06": -0.098}, {"member": "2 N for O and 1 O vacancy", "note": "Its record lists doubts. With the dopants in the second layer, the O vacancy has ended at or partly at the top face, so the values there include its own segregation.", "r²SCAN+rVV10": -0.496, "r²SCAN": -0.438, "PBEsol": -0.45, "LDA": -0.568, "one-shot HSE06": -0.447}, {"member": "1 Ba for Zr and 1 O vacancy", "r²SCAN+rVV10": -0.346, "r²SCAN": -0.306, "PBEsol": -0.308, "LDA": -0.327, "one-shot HSE06": -0.27}, {"member": "1 Be for Zr and 1 O vacancy", "note": "Its record lists doubts. With the dopants in the second layer, the O vacancy has ended at or partly at the top face, so the values there include its own segregation.", "r²SCAN+rVV10": -0.78, "r²SCAN": -0.631, "PBEsol": -0.663, "LDA": -0.86, "one-shot HSE06": -0.581}, {"member": "1 Ca for Zr and 1 O vacancy", "note": "Its record lists doubts. With the dopants in the second layer, the O vacancy has ended at or partly at the top face, so the values there include its own segregation.", "r²SCAN+rVV10": -1.023, "r²SCAN": -0.935, "PBEsol": -0.931, "LDA": -1.115, "one-shot HSE06": -0.947}, {"member": "1 Mg for Zr and 1 O vacancy", "note": "Its record lists doubts. With the dopants in the second layer, the O vacancy has ended at or partly at the top face, so the values there include its own segregation.", "r²SCAN+rVV10": -0.74, "r²SCAN": -0.659, "PBEsol": -0.67, "LDA": -0.81, "one-shot HSE06": -0.683}, {"member": "1 Sr for Zr and 1 O vacancy", "note": "Its record lists doubts. With the dopants in the second layer, the O vacancy has ended at or partly at the top face, so the values there include its own segregation.", "r²SCAN+rVV10": -0.793, "r²SCAN": -0.726, "PBEsol": -0.776, "LDA": -0.959, "one-shot HSE06": -0.756}, {"member": "1 Zn for Zr and 1 O vacancy", "r²SCAN+rVV10": -0.638, "r²SCAN": -0.518, "PBEsol": -0.475, "LDA": -0.605, "one-shot HSE06": -0.459}, {"member": "1 Al for Zr and 1 F for O", "r²SCAN+rVV10": -0.236, "r²SCAN": -0.245, "PBEsol": -0.226, "LDA": -0.19, "one-shot HSE06": -0.267}, {"member": "1 Al for Zr and 1 interstitial H", "r²SCAN+rVV10": -0.241, "r²SCAN": -0.232, "PBEsol": -0.21, "LDA": -0.205, "one-shot HSE06": -0.226}, {"member": "1 La for Zr and 1 F for O", "r²SCAN+rVV10": -0.093, "r²SCAN": -0.133, "PBEsol": -0.108, "LDA": -0.078, "one-shot HSE06": -0.195}, {"member": "1 La for Zr and 1 interstitial H", "r²SCAN+rVV10": -0.074, "r²SCAN": -0.085, "PBEsol": -0.08, "LDA": -0.071, "one-shot HSE06": -0.104}, {"member": "1 Y for Zr and 1 interstitial H", "r²SCAN+rVV10": 0.018, "r²SCAN": 0.029, "PBEsol": 0.017, "LDA": -0.001, "one-shot HSE06": 0.03}, {"member": "2 Al for Zr and 1 O vacancy", "note": "Its record lists doubts.", "r²SCAN+rVV10": -0.467, "r²SCAN": -0.398, "PBEsol": -0.433, "LDA": -0.526, "one-shot HSE06": -0.357}, {"member": "2 Dy for Zr and 1 O vacancy", "note": "Its record lists doubts. With the dopants in the second layer, the O vacancy has ended at or partly at the top face, so the values there include its own segregation.", "r²SCAN+rVV10": -0.55, "r²SCAN": -0.504, "PBEsol": -0.514, "LDA": -0.613, "one-shot HSE06": -0.508}, {"member": "2 Ga for Zr and 1 O vacancy", "note": "Its record lists doubts. With the dopants in the second layer, the O vacancy has ended at or partly at the top face, so the values there include its own segregation.", "r²SCAN+rVV10": -0.354, "r²SCAN": -0.285, "PBEsol": -0.293, "LDA": -0.393, "one-shot HSE06": -0.261}, {"member": "2 Gd for Zr and 1 O vacancy", "note": "Its record lists doubts. With the dopants in the second layer, the O vacancy has ended at or partly at the top face, so the values there include its own segregation.", "r²SCAN+rVV10": -0.545, "r²SCAN": -0.502, "PBEsol": -0.518, "LDA": -0.619, "one-shot HSE06": -0.512}, {"member": "2 In for Zr and 1 O vacancy", "note": "Its record lists doubts. With the dopants in the second layer, the O vacancy has ended at or partly at the top face, so the values there include its own segregation.", "r²SCAN+rVV10": -0.339, "r²SCAN": -0.275, "PBEsol": -0.277, "LDA": -0.368, "one-shot HSE06": -0.272}, {"member": "2 La for Zr and 1 O vacancy", "note": "Its record lists doubts. With the dopants in the second layer, the O vacancy has ended at or partly at the top face, so the values there include its own segregation.", "r²SCAN+rVV10": -0.372, "r²SCAN": -0.344, "PBEsol": -0.39, "LDA": -0.481, "one-shot HSE06": -0.396}, {"member": "2 Lu for Zr and 1 O vacancy", "note": "Its record lists doubts. With the dopants in the second layer, the O vacancy has ended at or partly at the top face, so the values there include its own segregation.", "r²SCAN+rVV10": -0.569, "r²SCAN": -0.501, "PBEsol": -0.509, "LDA": -0.626, "one-shot HSE06": -0.49}, {"member": "2 Nd for Zr and 1 O vacancy", "note": "Its record lists doubts. With the dopants in the second layer, the O vacancy has ended at or partly at the top face, so the values there include its own segregation.", "r²SCAN+rVV10": -0.456, "r²SCAN": -0.416, "PBEsol": -0.445, "LDA": -0.528, "one-shot HSE06": -0.444}, {"member": "2 Sc for Zr and 1 O vacancy", "note": "Its record lists doubts. With the dopants in the second layer, the O vacancy has ended at or partly at the top face, so the values there include its own segregation.", "r²SCAN+rVV10": -0.366, "r²SCAN": -0.296, "PBEsol": -0.297, "LDA": -0.395, "one-shot HSE06": -0.291}, {"member": "2 Sm for Zr and 1 O vacancy", "note": "Its record lists doubts. With the dopants in the second layer, the O vacancy has ended at or partly at the top face, so the values there include its own segregation.", "r²SCAN+rVV10": -0.529, "r²SCAN": -0.491, "PBEsol": -0.506, "LDA": -0.598, "one-shot HSE06": -0.506}, {"member": "2 Y for Zr and 1 O vacancy", "note": "Its record lists doubts. With the dopants in the second layer, the O vacancy has ended at or partly at the top face, so the values there include its own segregation.", "r²SCAN+rVV10": -0.547, "r²SCAN": -0.503, "PBEsol": -0.506, "LDA": -0.598, "one-shot HSE06": -0.505}, {"member": "1 Ce for Zr", "r²SCAN+rVV10": -0.03, "r²SCAN": -0.026, "PBEsol": -0.035, "LDA": -0.04, "one-shot HSE06": -0.018}, {"member": "1 Ge for Zr", "r²SCAN+rVV10": -0.045, "r²SCAN": -0.036, "PBEsol": -0.042, "LDA": -0.05, "one-shot HSE06": -0.029}, {"member": "1 Hf for Zr", "r²SCAN+rVV10": -0.007, "r²SCAN": -0.001, "PBEsol": -0.002, "LDA": -0.008, "one-shot HSE06": 0.006}, {"member": "1 Si for Zr", "r²SCAN+rVV10": -0.058, "r²SCAN": -0.044, "PBEsol": -0.114, "LDA": -0.169, "one-shot HSE06": -0.104}, {"member": "1 Sn for Zr", "r²SCAN+rVV10": -0.052, "r²SCAN": -0.056, "PBEsol": -0.051, "LDA": -0.054, "one-shot HSE06": -0.069}, {"member": "1 Ti for Zr", "r²SCAN+rVV10": 0.004, "r²SCAN": 0.007, "PBEsol": 0.009, "LDA": 0.006, "one-shot HSE06": 0.007}, {"member": "1 Nb for Zr and 1 N for O", "r²SCAN+rVV10": -0.145, "r²SCAN": -0.149, "PBEsol": -0.154, "LDA": -0.169, "one-shot HSE06": -0.167}, {"member": "1 Ta for Zr and 1 N for O", "r²SCAN+rVV10": -0.205, "r²SCAN": -0.2, "PBEsol": -0.204, "LDA": -0.231, "one-shot HSE06": -0.214}], "agreement": {"margin": 0.03, "all methods": {"on_each_member's_sign": {"agree": 27, "disagree": 0, "too_close_to_tell": 5}, "on_each_pair's_order": {"agree": 428, "disagree": 13, "too_close_to_tell": 55}}, "r²SCAN against r²SCAN+rVV10": {"on_each_member's_sign": {"agree": 28, "disagree": 0, "too_close_to_tell": 4}, "on_each_pair's_order": {"agree": 448, "disagree": 0, "too_close_to_tell": 48}, "mean_difference": 0.037, "mean_absolute_difference_as_percent_of_the_mean_size": 11.8, "mean_absolute_difference_in_changes_between_members_as_percent_of_their_mean_size": 14.5}, "PBEsol against r²SCAN+rVV10": {"on_each_member's_sign": {"agree": 28, "disagree": 0, "too_close_to_tell": 4}, "on_each_pair's_order": {"agree": 444, "disagree": 5, "too_close_to_tell": 47}, "mean_difference": 0.029, "mean_absolute_difference_as_percent_of_the_mean_size": 10.2, "mean_absolute_difference_in_changes_between_members_as_percent_of_their_mean_size": 14.7}, "LDA against r²SCAN+rVV10": {"on_each_member's_sign": {"agree": 28, "disagree": 0, "too_close_to_tell": 4}, "on_each_pair's_order": {"agree": 442, "disagree": 3, "too_close_to_tell": 51}, "mean_difference": -0.0369, "mean_absolute_difference_as_percent_of_the_mean_size": 13.3, "mean_absolute_difference_in_changes_between_members_as_percent_of_their_mean_size": 17.4}, "one-shot HSE06 against r²SCAN+rVV10": {"on_each_member's_sign": {"agree": 27, "disagree": 0, "too_close_to_tell": 5}, "on_each_pair's_order": {"agree": 437, "disagree": 7, "too_close_to_tell": 52}, "mean_difference": 0.0328, "mean_absolute_difference_as_percent_of_the_mean_size": 14.4, "mean_absolute_difference_in_changes_between_members_as_percent_of_their_mean_size": 21.1}}}, {"quantity": "the segregation energy from the second to the top layer, in eV for each atom of the first-named dopant", "methods_and_checks": ["Single points, in VASP unless another code is named, on r²SCAN+rVV10 structures that the learned potential PET-MAD searched, at 0 K with static nuclei. One-shot HSE06 is HSE06's energy and levels on r²SCAN+rVV10's orbitals, without self-consistency. Each member is in the lowest form that was found to keep its phase and its dopants' depth, and their sites in those needn't be alike. r²SCAN+rVV10's segregation energies, against 4 estimated from annealed surfaces (Y in ZrO2 and Al2O3, Ca in MgO and Mg in Al2O3): 143% off on average (our mark is 50%), and 3 are too large in size; 4 of 4 have the right sign. This missed our marks. Their trends across dopants, and the solution energies, are unchecked. A search with twice the effort, from another seed, found a lower form, by over 0.05 eV a cell, in 3 of 35 of the dopants' depths that keep their phase. The largest gain was 1.05 eV a cell, or 70% of their mean solution energy."], "members": [{"member": "1 N for O and 1 F for O", "r²SCAN+rVV10": -0.598, "r²SCAN": -0.584, "PBEsol": -0.581, "LDA": -0.54, "one-shot HSE06": -0.593}, {"member": "2 N for O and 1 O vacancy", "note": "Its record lists doubts. With the dopants in the second layer, the O vacancy has ended at or partly at the top face, so the values there include its own segregation.", "r²SCAN+rVV10": -0.048, "r²SCAN": -0.074, "PBEsol": -0.04, "LDA": 0.033, "one-shot HSE06": -0.043}, {"member": "1 Ba for Zr and 1 O vacancy", "r²SCAN+rVV10": -2.546, "r²SCAN": -2.586, "PBEsol": -2.435, "LDA": -2.483, "one-shot HSE06": -2.704}, {"member": "1 Be for Zr and 1 O vacancy", "note": "Its record lists doubts. With the dopants in the second layer, the O vacancy has ended at or partly at the top face, so the values there include its own segregation.", "r²SCAN+rVV10": -1.341, "r²SCAN": -1.341, "PBEsol": -1.218, "LDA": -1.176, "one-shot HSE06": -1.371}, {"member": "1 Ca for Zr and 1 O vacancy", "note": "Its record lists doubts. With the dopants in the second layer, the O vacancy has ended at or partly at the top face, so the values there include its own segregation.", "r²SCAN+rVV10": -1.038, "r²SCAN": -1.031, "PBEsol": -1.002, "LDA": -0.951, "one-shot HSE06": -1.035}, {"member": "1 Mg for Zr and 1 O vacancy", "note": "Its record lists doubts. With the dopants in the second layer, the O vacancy has ended at or partly at the top face, so the values there include its own segregation.", "r²SCAN+rVV10": -0.968, "r²SCAN": -0.951, "PBEsol": -0.91, "LDA": -0.919, "one-shot HSE06": -0.93}, {"member": "1 Sr for Zr and 1 O vacancy", "note": "Its record lists doubts. With the dopants in the second layer, the O vacancy has ended at or partly at the top face, so the values there include its own segregation.", "r²SCAN+rVV10": -1.614, "r²SCAN": -1.619, "PBEsol": -1.531, "LDA": -1.469, "one-shot HSE06": -1.633}, {"member": "1 Zn for Zr and 1 O vacancy", "r²SCAN+rVV10": -1.209, "r²SCAN": -1.206, "PBEsol": -1.233, "LDA": -1.308, "one-shot HSE06": -1.271}, {"member": "1 Al for Zr and 1 F for O", "r²SCAN+rVV10": -0.781, "r²SCAN": -0.771, "PBEsol": -0.73, "LDA": -0.738, "one-shot HSE06": -0.803}, {"member": "1 Al for Zr and 1 interstitial H", "r²SCAN+rVV10": -0.981, "r²SCAN": -0.991, "PBEsol": -0.916, "LDA": -0.934, "one-shot HSE06": -1.057}, {"member": "1 La for Zr and 1 F for O", "r²SCAN+rVV10": -2.282, "r²SCAN": -2.238, "PBEsol": -2.119, "LDA": -2.187, "one-shot HSE06": -2.271}, {"member": "1 La for Zr and 1 interstitial H", "r²SCAN+rVV10": -2.435, "r²SCAN": -2.447, "PBEsol": -2.259, "LDA": -2.318, "one-shot HSE06": -2.559}, {"member": "1 Y for Zr and 1 interstitial H", "r²SCAN+rVV10": -1.609, "r²SCAN": -1.615, "PBEsol": -1.46, "LDA": -1.447, "one-shot HSE06": -1.696}, {"member": "2 Al for Zr and 1 O vacancy", "note": "Its record lists doubts.", "r²SCAN+rVV10": -0.205, "r²SCAN": -0.216, "PBEsol": -0.135, "LDA": -0.071, "one-shot HSE06": -0.203}, {"member": "2 Dy for Zr and 1 O vacancy", "note": "Its record lists doubts. With the dopants in the second layer, the O vacancy has ended at or partly at the top face, so the values there include its own segregation.", "r²SCAN+rVV10": -0.424, "r²SCAN": -0.456, "PBEsol": -0.406, "LDA": -0.337, "one-shot HSE06": -0.461}, {"member": "2 Ga for Zr and 1 O vacancy", "note": "Its record lists doubts. With the dopants in the second layer, the O vacancy has ended at or partly at the top face, so the values there include its own segregation.", "r²SCAN+rVV10": -0.391, "r²SCAN": -0.41, "PBEsol": -0.415, "LDA": -0.389, "one-shot HSE06": -0.443}, {"member": "2 Gd for Zr and 1 O vacancy", "note": "Its record lists doubts. With the dopants in the second layer, the O vacancy has ended at or partly at the top face, so the values there include its own segregation.", "r²SCAN+rVV10": -0.493, "r²SCAN": -0.526, "PBEsol": -0.475, "LDA": -0.405, "one-shot HSE06": -0.533}, {"member": "2 In for Zr and 1 O vacancy", "note": "Its record lists doubts. With the dopants in the second layer, the O vacancy has ended at or partly at the top face, so the values there include its own segregation.", "r²SCAN+rVV10": -0.525, "r²SCAN": -0.535, "PBEsol": -0.553, "LDA": -0.536, "one-shot HSE06": -0.526}, {"member": "2 La for Zr and 1 O vacancy", "note": "Its record lists doubts. With the dopants in the second layer, the O vacancy has ended at or partly at the top face, so the values there include its own segregation.", "r²SCAN+rVV10": -1.016, "r²SCAN": -1.065, "PBEsol": -0.956, "LDA": -0.886, "one-shot HSE06": -1.073}, {"member": "2 Lu for Zr and 1 O vacancy", "note": "Its record lists doubts. With the dopants in the second layer, the O vacancy has ended at or partly at the top face, so the values there include its own segregation.", "r²SCAN+rVV10": -0.23, "r²SCAN": -0.239, "PBEsol": -0.208, "LDA": -0.159, "one-shot HSE06": -0.245}, {"member": "2 Nd for Zr and 1 O vacancy", "note": "Its record lists doubts. With the dopants in the second layer, the O vacancy has ended at or partly at the top face, so the values there include its own segregation.", "r²SCAN+rVV10": -0.744, "r²SCAN": -0.778, "PBEsol": -0.708, "LDA": -0.644, "one-shot HSE06": -0.765}, {"member": "2 Sc for Zr and 1 O vacancy", "note": "Its record lists doubts. With the dopants in the second layer, the O vacancy has ended at or partly at the top face, so the values there include its own segregation.", "r²SCAN+rVV10": -0.297, "r²SCAN": -0.296, "PBEsol": -0.274, "LDA": -0.254, "one-shot HSE06": -0.268}, {"member": "2 Sm for Zr and 1 O vacancy", "note": "Its record lists doubts. With the dopants in the second layer, the O vacancy has ended at or partly at the top face, so the values there include its own segregation.", "r²SCAN+rVV10": -0.61, "r²SCAN": -0.642, "PBEsol": -0.584, "LDA": -0.517, "one-shot HSE06": -0.637}, {"member": "2 Y for Zr and 1 O vacancy", "note": "Its record lists doubts. With the dopants in the second layer, the O vacancy has ended at or partly at the top face, so the values there include its own segregation.", "r²SCAN+rVV10": -0.457, "r²SCAN": -0.476, "PBEsol": -0.443, "LDA": -0.394, "one-shot HSE06": -0.481}, {"member": "1 Ce for Zr", "r²SCAN+rVV10": -0.895, "r²SCAN": -0.91, "PBEsol": -0.838, "LDA": -0.852, "one-shot HSE06": -0.901}, {"member": "1 Ge for Zr", "r²SCAN+rVV10": -0.643, "r²SCAN": -0.538, "PBEsol": -0.47, "LDA": -0.454, "one-shot HSE06": -0.405}, {"member": "1 Hf for Zr", "r²SCAN+rVV10": 0.081, "r²SCAN": 0.07, "PBEsol": 0.063, "LDA": 0.068, "one-shot HSE06": 0.048}, {"member": "1 Si for Zr", "r²SCAN+rVV10": -1.088, "r²SCAN": -1.067, "PBEsol": -0.997, "LDA": -0.989, "one-shot HSE06": -1.116}, {"member": "1 Sn for Zr", "r²SCAN+rVV10": -0.257, "r²SCAN": -0.26, "PBEsol": -0.296, "LDA": -0.297, "one-shot HSE06": -0.251}, {"member": "1 Ti for Zr", "r²SCAN+rVV10": -0.172, "r²SCAN": -0.179, "PBEsol": -0.189, "LDA": -0.175, "one-shot HSE06": -0.235}, {"member": "1 Nb for Zr and 1 N for O", "r²SCAN+rVV10": -0.3, "r²SCAN": -0.313, "PBEsol": -0.291, "LDA": -0.278, "one-shot HSE06": -0.33}, {"member": "1 Ta for Zr and 1 N for O", "r²SCAN+rVV10": -0.183, "r²SCAN": -0.212, "PBEsol": -0.188, "LDA": -0.159, "one-shot HSE06": -0.225}], "agreement": {"margin": 0.03, "all methods": {"on_each_member's_sign": {"agree": 31, "disagree": 1}, "on_each_pair's_order": {"agree": 456, "disagree": 15, "too_close_to_tell": 25}}, "r²SCAN against r²SCAN+rVV10": {"on_each_member's_sign": {"agree": 32, "disagree": 0}, "on_each_pair's_order": {"agree": 478, "disagree": 2, "too_close_to_tell": 16}, "mean_difference": -0.00634, "mean_absolute_difference_as_percent_of_the_mean_size": 2.4, "mean_absolute_difference_in_changes_between_members_as_percent_of_their_mean_size": 3.8}, "PBEsol against r²SCAN+rVV10": {"on_each_member's_sign": {"agree": 32, "disagree": 0}, "on_each_pair's_order": {"agree": 471, "disagree": 4, "too_close_to_tell": 21}, "mean_difference": 0.0469, "mean_absolute_difference_as_percent_of_the_mean_size": 6.8, "mean_absolute_difference_in_changes_between_members_as_percent_of_their_mean_size": 9.3}, "LDA against r²SCAN+rVV10": {"on_each_member's_sign": {"agree": 31, "disagree": 1}, "on_each_pair's_order": {"agree": 469, "disagree": 9, "too_close_to_tell": 18}, "mean_difference": 0.0667, "mean_absolute_difference_as_percent_of_the_mean_size": 9.3, "mean_absolute_difference_in_changes_between_members_as_percent_of_their_mean_size": 9.7}, "one-shot HSE06 against r²SCAN+rVV10": {"on_each_member's_sign": {"agree": 32, "disagree": 0}, "on_each_pair's_order": {"agree": 467, "disagree": 8, "too_close_to_tell": 21}, "mean_difference": -0.0224, "mean_absolute_difference_as_percent_of_the_mean_size": 5.3, "mean_absolute_difference_in_changes_between_members_as_percent_of_their_mean_size": 8.0}}}, {"quantity": "the change in the top's vacuum level over the bottom's, with the dopants in the top layer, in eV", "methods_and_checks": ["Single points, in VASP unless another code is named, on r²SCAN+rVV10 structures that the learned potential PET-MAD searched, at 0 K with static nuclei. One-shot HSE06 is HSE06's energy and levels on r²SCAN+rVV10's orbitals, without self-consistency. Each member is in the lowest form that was found to keep its phase and its dopants' depth, and their sites in those needn't be alike. It hasn't been checked against measurements. A search with twice the effort, from another seed, found a lower form, by over 0.05 eV a cell, in 3 of 35 of the dopants' depths that keep their phase. The largest gain was 1.05 eV a cell, or 70% of their mean solution energy. A doped film often has several nearly tied forms, and which is lowest can change the vacuum's step by 1 eV, or as much as its whole size."], "members": [{"member": "1 N for O and 1 F for O", "r²SCAN+rVV10": -0.31, "r²SCAN": -0.3, "PBEsol": -0.28, "LDA": -0.27}, {"member": "2 N for O and 1 O vacancy", "note": "Its record lists doubts. With the dopants in the second layer, the O vacancy has ended at or partly at the top face, so the values there include its own segregation.", "r²SCAN+rVV10": -0.9, "r²SCAN": -0.9, "PBEsol": -0.83, "LDA": -0.83}, {"member": "1 Ba for Zr and 1 O vacancy", "r²SCAN+rVV10": -1.75, "r²SCAN": -1.76, "PBEsol": -1.7, "LDA": -1.71}, {"member": "1 Be for Zr and 1 O vacancy", "note": "Its record lists doubts. With the dopants in the second layer, the O vacancy has ended at or partly at the top face, so the values there include its own segregation.", "r²SCAN+rVV10": 0.25, "r²SCAN": 0.26, "PBEsol": 0.23, "LDA": 0.23}, {"member": "1 Ca for Zr and 1 O vacancy", "note": "Its record lists doubts. With the dopants in the second layer, the O vacancy has ended at or partly at the top face, so the values there include its own segregation.", "r²SCAN+rVV10": -0.83, "r²SCAN": -0.84, "PBEsol": -0.81, "LDA": -0.81}, {"member": "1 Mg for Zr and 1 O vacancy", "note": "Its record lists doubts. With the dopants in the second layer, the O vacancy has ended at or partly at the top face, so the values there include its own segregation.", "r²SCAN+rVV10": -0.24, "r²SCAN": -0.24, "PBEsol": -0.24, "LDA": -0.24}, {"member": "1 Sr for Zr and 1 O vacancy", "note": "Its record lists doubts. With the dopants in the second layer, the O vacancy has ended at or partly at the top face, so the values there include its own segregation.", "r²SCAN+rVV10": -1.25, "r²SCAN": -1.25, "PBEsol": -1.22, "LDA": -1.22}, {"member": "1 Zn for Zr and 1 O vacancy", "r²SCAN+rVV10": 0.08, "r²SCAN": 0.08, "PBEsol": 0.08, "LDA": 0.08}, {"member": "1 Al for Zr and 1 F for O", "r²SCAN+rVV10": 0.01, "r²SCAN": 0.01, "PBEsol": 0.01, "LDA": 0.01}, {"member": "1 Al for Zr and 1 interstitial H", "r²SCAN+rVV10": -0.21, "r²SCAN": -0.21, "PBEsol": -0.22, "LDA": -0.23}, {"member": "1 La for Zr and 1 F for O", "r²SCAN+rVV10": -0.77, "r²SCAN": -0.77, "PBEsol": -0.74, "LDA": -0.74}, {"member": "1 La for Zr and 1 interstitial H", "r²SCAN+rVV10": -1.18, "r²SCAN": -1.18, "PBEsol": -1.15, "LDA": -1.17}, {"member": "1 Y for Zr and 1 interstitial H", "r²SCAN+rVV10": -0.84, "r²SCAN": -0.84, "PBEsol": -0.82, "LDA": -0.83}, {"member": "2 Al for Zr and 1 O vacancy", "note": "Its record lists doubts.", "r²SCAN+rVV10": 0.11, "r²SCAN": 0.11, "PBEsol": 0.1, "LDA": 0.09}, {"member": "2 Dy for Zr and 1 O vacancy", "note": "Its record lists doubts. With the dopants in the second layer, the O vacancy has ended at or partly at the top face, so the values there include its own segregation.", "r²SCAN+rVV10": -0.98, "r²SCAN": -0.98, "PBEsol": -0.95, "LDA": -0.94}, {"member": "2 Ga for Zr and 1 O vacancy", "note": "Its record lists doubts. With the dopants in the second layer, the O vacancy has ended at or partly at the top face, so the values there include its own segregation.", "r²SCAN+rVV10": 0.27, "r²SCAN": 0.27, "PBEsol": 0.25, "LDA": 0.26}, {"member": "2 Gd for Zr and 1 O vacancy", "note": "Its record lists doubts. With the dopants in the second layer, the O vacancy has ended at or partly at the top face, so the values there include its own segregation.", "r²SCAN+rVV10": -1.08, "r²SCAN": -1.09, "PBEsol": -1.05, "LDA": -1.04}, {"member": "2 In for Zr and 1 O vacancy", "note": "Its record lists doubts. With the dopants in the second layer, the O vacancy has ended at or partly at the top face, so the values there include its own segregation.", "r²SCAN+rVV10": -0.49, "r²SCAN": -0.49, "PBEsol": -0.44, "LDA": -0.43}, {"member": "2 La for Zr and 1 O vacancy", "note": "Its record lists doubts. With the dopants in the second layer, the O vacancy has ended at or partly at the top face, so the values there include its own segregation.", "r²SCAN+rVV10": -1.5, "r²SCAN": -1.51, "PBEsol": -1.45, "LDA": -1.46}, {"member": "2 Lu for Zr and 1 O vacancy", "note": "Its record lists doubts. With the dopants in the second layer, the O vacancy has ended at or partly at the top face, so the values there include its own segregation.", "r²SCAN+rVV10": -0.78, "r²SCAN": -0.79, "PBEsol": -0.77, "LDA": -0.76}, {"member": "2 Nd for Zr and 1 O vacancy", "note": "Its record lists doubts. With the dopants in the second layer, the O vacancy has ended at or partly at the top face, so the values there include its own segregation.", "r²SCAN+rVV10": -1.29, "r²SCAN": -1.29, "PBEsol": -1.25, "LDA": -1.25}, {"member": "2 Sc for Zr and 1 O vacancy", "note": "Its record lists doubts. With the dopants in the second layer, the O vacancy has ended at or partly at the top face, so the values there include its own segregation.", "r²SCAN+rVV10": -0.73, "r²SCAN": -0.73, "PBEsol": -0.69, "LDA": -0.68}, {"member": "2 Sm for Zr and 1 O vacancy", "note": "Its record lists doubts. With the dopants in the second layer, the O vacancy has ended at or partly at the top face, so the values there include its own segregation.", "r²SCAN+rVV10": -1.17, "r²SCAN": -1.18, "PBEsol": -1.14, "LDA": -1.13}, {"member": "2 Y for Zr and 1 O vacancy", "note": "Its record lists doubts. With the dopants in the second layer, the O vacancy has ended at or partly at the top face, so the values there include its own segregation.", "r²SCAN+rVV10": -1.05, "r²SCAN": -1.05, "PBEsol": -1.01, "LDA": -1.01}, {"member": "1 Ce for Zr", "r²SCAN+rVV10": -0.38, "r²SCAN": -0.38, "PBEsol": -0.36, "LDA": -0.37}, {"member": "1 Ge for Zr", "r²SCAN+rVV10": -0.13, "r²SCAN": -0.13, "PBEsol": -0.11, "LDA": -0.11}, {"member": "1 Hf for Zr", "r²SCAN+rVV10": 0.05, "r²SCAN": 0.05, "PBEsol": 0.05, "LDA": 0.05}, {"member": "1 Si for Zr", "r²SCAN+rVV10": 0.7, "r²SCAN": 0.7, "PBEsol": 0.65, "LDA": 0.65}, {"member": "1 Sn for Zr", "r²SCAN+rVV10": 0.06, "r²SCAN": 0.06, "PBEsol": 0.05, "LDA": 0.05}, {"member": "1 Ti for Zr", "r²SCAN+rVV10": 0.2, "r²SCAN": 0.21, "PBEsol": 0.19, "LDA": 0.19}, {"member": "1 Nb for Zr and 1 N for O", "r²SCAN+rVV10": -0.15, "r²SCAN": -0.15, "PBEsol": -0.13, "LDA": -0.13}, {"member": "1 Ta for Zr and 1 N for O", "r²SCAN+rVV10": -0.2, "r²SCAN": -0.2, "PBEsol": -0.18, "LDA": -0.17}], "agreement": {"margin": 0.05, "all methods": {"on_each_member's_sign": {"agree": 29, "disagree": 0, "too_close_to_tell": 3}, "on_each_pair's_order": {"agree": 467, "disagree": 0, "too_close_to_tell": 29}}, "r²SCAN against r²SCAN+rVV10": {"on_each_member's_sign": {"agree": 30, "disagree": 0, "too_close_to_tell": 2}, "on_each_pair's_order": {"agree": 473, "disagree": 0, "too_close_to_tell": 23}, "mean_difference": -0.000938, "mean_absolute_difference_as_percent_of_the_mean_size": 0.5, "mean_absolute_difference_in_changes_between_members_as_percent_of_their_mean_size": 0.7}, "PBEsol against r²SCAN+rVV10": {"on_each_member's_sign": {"agree": 29, "disagree": 0, "too_close_to_tell": 3}, "on_each_pair's_order": {"agree": 469, "disagree": 0, "too_close_to_tell": 27}, "mean_difference": 0.0172, "mean_absolute_difference_as_percent_of_the_mean_size": 4.1, "mean_absolute_difference_in_changes_between_members_as_percent_of_their_mean_size": 4.1}, "LDA against r²SCAN+rVV10": {"on_each_member's_sign": {"agree": 29, "disagree": 0, "too_close_to_tell": 3}, "on_each_pair's_order": {"agree": 468, "disagree": 0, "too_close_to_tell": 28}, "mean_difference": 0.0175, "mean_absolute_difference_as_percent_of_the_mean_size": 4.2, "mean_absolute_difference_in_changes_between_members_as_percent_of_their_mean_size": 4.4}}}, {"quantity": "the solution energy in the middle, against the dopants' and the host's own compounds, in eV for each atom of the first-named dopant", "methods_and_checks": ["Single points, in VASP unless another code is named, on r²SCAN+rVV10 structures that the learned potential PET-MAD searched, at 0 K with static nuclei. One-shot HSE06 is HSE06's energy and levels on r²SCAN+rVV10's orbitals, without self-consistency. Each member is in the lowest form that was found to keep its phase and its dopants' depth, and their sites in those needn't be alike. r²SCAN+rVV10's segregation energies, against 4 estimated from annealed surfaces (Y in ZrO2 and Al2O3, Ca in MgO and Mg in Al2O3): 143% off on average (our mark is 50%), and 3 are too large in size; 4 of 4 have the right sign. This missed our marks. Their trends across dopants, and the solution energies, are unchecked. A search with twice the effort, from another seed, found a lower form, by over 0.05 eV a cell, in 3 of 35 of the dopants' depths that keep their phase. The largest gain was 1.05 eV a cell, or 70% of their mean solution energy."], "members": [{"member": "1 Ba for Zr and 1 O vacancy", "r²SCAN+rVV10": 1.789, "r²SCAN": 1.803, "PBEsol": 1.607, "LDA": 1.572, "one-shot HSE06": 1.814}, {"member": "1 Be for Zr and 1 O vacancy", "note": "Its record lists doubts. With the dopants in the second layer, the O vacancy has ended at or partly at the top face, so the values there include its own segregation.", "r²SCAN+rVV10": 3.238, "r²SCAN": 3.039, "PBEsol": 2.943, "LDA": 3.194, "one-shot HSE06": 2.955}, {"member": "1 Ca for Zr and 1 O vacancy", "note": "Its record lists doubts. With the dopants in the second layer, the O vacancy has ended at or partly at the top face, so the values there include its own segregation.", "r²SCAN+rVV10": 1.504, "r²SCAN": 1.403, "PBEsol": 1.348, "LDA": 1.471, "one-shot HSE06": 1.336}, {"member": "1 Mg for Zr and 1 O vacancy", "note": "Its record lists doubts. With the dopants in the second layer, the O vacancy has ended at or partly at the top face, so the values there include its own segregation.", "r²SCAN+rVV10": 2.099, "r²SCAN": 1.976, "PBEsol": 1.879, "LDA": 2.08, "one-shot HSE06": 1.899}, {"member": "1 Sr for Zr and 1 O vacancy", "note": "Its record lists doubts. With the dopants in the second layer, the O vacancy has ended at or partly at the top face, so the values there include its own segregation.", "r²SCAN+rVV10": 1.532, "r²SCAN": 1.479, "PBEsol": 1.41, "LDA": 1.47, "one-shot HSE06": 1.453}, {"member": "1 Zn for Zr and 1 O vacancy", "r²SCAN+rVV10": 2.262, "r²SCAN": 2.136, "PBEsol": 2.096, "LDA": 2.332, "one-shot HSE06": 2.06}, {"member": "2 Al for Zr and 1 O vacancy", "note": "Its record lists doubts.", "r²SCAN+rVV10": 1.571, "r²SCAN": 1.484, "PBEsol": 1.445, "LDA": 1.585, "one-shot HSE06": 1.435}, {"member": "2 Dy for Zr and 1 O vacancy", "note": "Its record lists doubts. With the dopants in the second layer, the O vacancy has ended at or partly at the top face, so the values there include its own segregation.", "r²SCAN+rVV10": 0.68, "r²SCAN": 0.694, "PBEsol": 0.638, "LDA": 0.606, "one-shot HSE06": 0.67}, {"member": "2 Ga for Zr and 1 O vacancy", "note": "Its record lists doubts. With the dopants in the second layer, the O vacancy has ended at or partly at the top face, so the values there include its own segregation.", "r²SCAN+rVV10": 1.33, "r²SCAN": 1.272, "PBEsol": 1.223, "LDA": 1.314, "one-shot HSE06": 1.251}, {"member": "2 Gd for Zr and 1 O vacancy", "note": "Its record lists doubts. With the dopants in the second layer, the O vacancy has ended at or partly at the top face, so the values there include its own segregation.", "r²SCAN+rVV10": 0.673, "r²SCAN": 0.696, "PBEsol": 0.639, "LDA": 0.594, "one-shot HSE06": 0.678}, {"member": "2 In for Zr and 1 O vacancy", "note": "Its record lists doubts. With the dopants in the second layer, the O vacancy has ended at or partly at the top face, so the values there include its own segregation.", "r²SCAN+rVV10": 1.045, "r²SCAN": 1.002, "PBEsol": 0.996, "LDA": 1.051, "one-shot HSE06": 0.981}, {"member": "2 La for Zr and 1 O vacancy", "note": "Its record lists doubts. With the dopants in the second layer, the O vacancy has ended at or partly at the top face, so the values there include its own segregation.", "r²SCAN+rVV10": 0.906, "r²SCAN": 0.933, "PBEsol": 0.822, "LDA": 0.757, "one-shot HSE06": 0.909}, {"member": "2 Lu for Zr and 1 O vacancy", "note": "Its record lists doubts. With the dopants in the second layer, the O vacancy has ended at or partly at the top face, so the values there include its own segregation.", "r²SCAN+rVV10": 0.737, "r²SCAN": 0.695, "PBEsol": 0.653, "LDA": 0.699, "one-shot HSE06": 0.645}, {"member": "2 Nd for Zr and 1 O vacancy", "note": "Its record lists doubts. With the dopants in the second layer, the O vacancy has ended at or partly at the top face, so the values there include its own segregation.", "r²SCAN+rVV10": 0.773, "r²SCAN": 0.771, "PBEsol": 0.697, "LDA": 0.646, "one-shot HSE06": 0.682}, {"member": "2 Sc for Zr and 1 O vacancy", "note": "Its record lists doubts. With the dopants in the second layer, the O vacancy has ended at or partly at the top face, so the values there include its own segregation.", "r²SCAN+rVV10": 0.801, "r²SCAN": 0.741, "PBEsol": 0.716, "LDA": 0.802, "one-shot HSE06": 0.723}, {"member": "2 Sm for Zr and 1 O vacancy", "note": "Its record lists doubts. With the dopants in the second layer, the O vacancy has ended at or partly at the top face, so the values there include its own segregation.", "r²SCAN+rVV10": 0.715, "r²SCAN": 0.75, "PBEsol": 0.678, "LDA": 0.609, "one-shot HSE06": 0.719}, {"member": "2 Y for Zr and 1 O vacancy", "note": "Its record lists doubts. With the dopants in the second layer, the O vacancy has ended at or partly at the top face, so the values there include its own segregation.", "r²SCAN+rVV10": 0.698, "r²SCAN": 0.708, "PBEsol": 0.661, "LDA": 0.635, "one-shot HSE06": 0.687}, {"member": "1 Ce for Zr", "r²SCAN+rVV10": 0.845, "r²SCAN": 0.843, "PBEsol": 0.762, "LDA": 0.745, "one-shot HSE06": 0.711}, {"member": "1 Ge for Zr", "r²SCAN+rVV10": 1.156, "r²SCAN": 1.116, "PBEsol": 1.013, "LDA": 1.077, "one-shot HSE06": 1.107}, {"member": "1 Hf for Zr", "r²SCAN+rVV10": 0.009, "r²SCAN": 0.004, "PBEsol": 0.008, "LDA": 0.017, "one-shot HSE06": 0.004}, {"member": "1 Si for Zr", "r²SCAN+rVV10": 2.078, "r²SCAN": 2.124, "PBEsol": 1.995, "LDA": 1.968, "one-shot HSE06": 2.2}, {"member": "1 Sn for Zr", "r²SCAN+rVV10": 0.534, "r²SCAN": 0.557, "PBEsol": 0.491, "LDA": 0.494, "one-shot HSE06": 0.62}, {"member": "1 Ti for Zr", "r²SCAN+rVV10": 0.394, "r²SCAN": 0.387, "PBEsol": 0.349, "LDA": 0.405, "one-shot HSE06": 0.45}, {"member": "1 Nb for Zr and 1 N for O", "r²SCAN+rVV10": 0.553, "r²SCAN": 0.532, "PBEsol": 0.556, "LDA": 0.599, "one-shot HSE06": 0.582}, {"member": "1 Ta for Zr and 1 N for O", "r²SCAN+rVV10": 0.514, "r²SCAN": 0.484, "PBEsol": 0.503, "LDA": 0.554, "one-shot HSE06": 0.524}], "agreement": {"margin": 0.03, "all methods": {"on_each_member's_sign": {"agree": 24, "disagree": 0, "too_close_to_tell": 1}, "on_each_pair's_order": {"agree": 265, "disagree": 11, "too_close_to_tell": 24}}, "r²SCAN against r²SCAN+rVV10": {"on_each_member's_sign": {"agree": 24, "disagree": 0, "too_close_to_tell": 1}, "on_each_pair's_order": {"agree": 283, "disagree": 0, "too_close_to_tell": 17}, "mean_difference": -0.0323, "mean_absolute_difference_as_percent_of_the_mean_size": 4.2, "mean_absolute_difference_in_changes_between_members_as_percent_of_their_mean_size": 8.3}, "PBEsol against r²SCAN+rVV10": {"on_each_member's_sign": {"agree": 24, "disagree": 0, "too_close_to_tell": 1}, "on_each_pair's_order": {"agree": 285, "disagree": 0, "too_close_to_tell": 15}, "mean_difference": -0.0923, "mean_absolute_difference_as_percent_of_the_mean_size": 8.1, "mean_absolute_difference_in_changes_between_members_as_percent_of_their_mean_size": 10.0}, "LDA against r²SCAN+rVV10": {"on_each_member's_sign": {"agree": 24, "disagree": 0, "too_close_to_tell": 1}, "on_each_pair's_order": {"agree": 278, "disagree": 3, "too_close_to_tell": 19}, "mean_difference": -0.0464, "mean_absolute_difference_as_percent_of_the_mean_size": 5.5, "mean_absolute_difference_in_changes_between_members_as_percent_of_their_mean_size": 9.6}, "one-shot HSE06 against r²SCAN+rVV10": {"on_each_member's_sign": {"agree": 24, "disagree": 0, "too_close_to_tell": 1}, "on_each_pair's_order": {"agree": 275, "disagree": 4, "too_close_to_tell": 21}, "mean_difference": -0.0536, "mean_absolute_difference_as_percent_of_the_mean_size": 7.1, "mean_absolute_difference_in_changes_between_members_as_percent_of_their_mean_size": 13.9}}}, {"quantity": "the solution energy in the top layer, against the dopants' and the host's own compounds, in eV for each atom of the first-named dopant", "methods_and_checks": ["Single points, in VASP unless another code is named, on r²SCAN+rVV10 structures that the learned potential PET-MAD searched, at 0 K with static nuclei. One-shot HSE06 is HSE06's energy and levels on r²SCAN+rVV10's orbitals, without self-consistency. Each member is in the lowest form that was found to keep its phase and its dopants' depth, and their sites in those needn't be alike. r²SCAN+rVV10's segregation energies, against 4 estimated from annealed surfaces (Y in ZrO2 and Al2O3, Ca in MgO and Mg in Al2O3): 143% off on average (our mark is 50%), and 3 are too large in size; 4 of 4 have the right sign. This missed our marks. Their trends across dopants, and the solution energies, are unchecked. A search with twice the effort, from another seed, found a lower form, by over 0.05 eV a cell, in 3 of 35 of the dopants' depths that keep their phase. The largest gain was 1.05 eV a cell, or 70% of their mean solution energy."], "members": [{"member": "1 Ba for Zr and 1 O vacancy", "r²SCAN+rVV10": -1.103, "r²SCAN": -1.089, "PBEsol": -1.136, "LDA": -1.238, "one-shot HSE06": -1.161}, {"member": "1 Be for Zr and 1 O vacancy", "note": "Its record lists doubts. With the dopants in the second layer, the O vacancy has ended at or partly at the top face, so the values there include its own segregation.", "r²SCAN+rVV10": 1.117, "r²SCAN": 1.067, "PBEsol": 1.062, "LDA": 1.159, "one-shot HSE06": 1.002}, {"member": "1 Ca for Zr and 1 O vacancy", "note": "Its record lists doubts. With the dopants in the second layer, the O vacancy has ended at or partly at the top face, so the values there include its own segregation.", "r²SCAN+rVV10": -0.557, "r²SCAN": -0.563, "PBEsol": -0.585, "LDA": -0.595, "one-shot HSE06": -0.645}, {"member": "1 Mg for Zr and 1 O vacancy", "note": "Its record lists doubts. With the dopants in the second layer, the O vacancy has ended at or partly at the top face, so the values there include its own segregation.", "r²SCAN+rVV10": 0.391, "r²SCAN": 0.366, "PBEsol": 0.298, "LDA": 0.35, "one-shot HSE06": 0.286}, {"member": "1 Sr for Zr and 1 O vacancy", "note": "Its record lists doubts. With the dopants in the second layer, the O vacancy has ended at or partly at the top face, so the values there include its own segregation.", "r²SCAN+rVV10": -0.874, "r²SCAN": -0.867, "PBEsol": -0.898, "LDA": -0.959, "one-shot HSE06": -0.937}, {"member": "1 Zn for Zr and 1 O vacancy", "r²SCAN+rVV10": 0.415, "r²SCAN": 0.411, "PBEsol": 0.388, "LDA": 0.418, "one-shot HSE06": 0.331}, {"member": "2 Al for Zr and 1 O vacancy", "note": "Its record lists doubts.", "r²SCAN+rVV10": 0.898, "r²SCAN": 0.87, "PBEsol": 0.878, "LDA": 0.989, "one-shot HSE06": 0.874}, {"member": "2 Dy for Zr and 1 O vacancy", "note": "Its record lists doubts. With the dopants in the second layer, the O vacancy has ended at or partly at the top face, so the values there include its own segregation.", "r²SCAN+rVV10": -0.294, "r²SCAN": -0.266, "PBEsol": -0.283, "LDA": -0.345, "one-shot HSE06": -0.299}, {"member": "2 Ga for Zr and 1 O vacancy", "note": "Its record lists doubts. With the dopants in the second layer, the O vacancy has ended at or partly at the top face, so the values there include its own segregation.", "r²SCAN+rVV10": 0.586, "r²SCAN": 0.577, "PBEsol": 0.515, "LDA": 0.531, "one-shot HSE06": 0.547}, {"member": "2 Gd for Zr and 1 O vacancy", "note": "Its record lists doubts. With the dopants in the second layer, the O vacancy has ended at or partly at the top face, so the values there include its own segregation.", "r²SCAN+rVV10": -0.365, "r²SCAN": -0.333, "PBEsol": -0.353, "LDA": -0.43, "one-shot HSE06": -0.367}, {"member": "2 In for Zr and 1 O vacancy", "note": "Its record lists doubts. With the dopants in the second layer, the O vacancy has ended at or partly at the top face, so the values there include its own segregation.", "r²SCAN+rVV10": 0.181, "r²SCAN": 0.192, "PBEsol": 0.166, "LDA": 0.148, "one-shot HSE06": 0.183}, {"member": "2 La for Zr and 1 O vacancy", "note": "Its record lists doubts. With the dopants in the second layer, the O vacancy has ended at or partly at the top face, so the values there include its own segregation.", "r²SCAN+rVV10": -0.482, "r²SCAN": -0.475, "PBEsol": -0.524, "LDA": -0.61, "one-shot HSE06": -0.559}, {"member": "2 Lu for Zr and 1 O vacancy", "note": "Its record lists doubts. With the dopants in the second layer, the O vacancy has ended at or partly at the top face, so the values there include its own segregation.", "r²SCAN+rVV10": -0.062, "r²SCAN": -0.045, "PBEsol": -0.064, "LDA": -0.086, "one-shot HSE06": -0.091}, {"member": "2 Nd for Zr and 1 O vacancy", "note": "Its record lists doubts. With the dopants in the second layer, the O vacancy has ended at or partly at the top face, so the values there include its own segregation.", "r²SCAN+rVV10": -0.428, "r²SCAN": -0.423, "PBEsol": -0.455, "LDA": -0.525, "one-shot HSE06": -0.526}, {"member": "2 Sc for Zr and 1 O vacancy", "note": "Its record lists doubts. With the dopants in the second layer, the O vacancy has ended at or partly at the top face, so the values there include its own segregation.", "r²SCAN+rVV10": 0.138, "r²SCAN": 0.149, "PBEsol": 0.145, "LDA": 0.153, "one-shot HSE06": 0.164}, {"member": "2 Sm for Zr and 1 O vacancy", "note": "Its record lists doubts. With the dopants in the second layer, the O vacancy has ended at or partly at the top face, so the values there include its own segregation.", "r²SCAN+rVV10": -0.425, "r²SCAN": -0.384, "PBEsol": -0.412, "LDA": -0.506, "one-shot HSE06": -0.423}, {"member": "2 Y for Zr and 1 O vacancy", "note": "Its record lists doubts. With the dopants in the second layer, the O vacancy has ended at or partly at the top face, so the values there include its own segregation.", "r²SCAN+rVV10": -0.306, "r²SCAN": -0.271, "PBEsol": -0.288, "LDA": -0.357, "one-shot HSE06": -0.299}, {"member": "1 Ce for Zr", "r²SCAN+rVV10": -0.081, "r²SCAN": -0.094, "PBEsol": -0.111, "LDA": -0.146, "one-shot HSE06": -0.209}, {"member": "1 Ge for Zr", "r²SCAN+rVV10": 0.467, "r²SCAN": 0.542, "PBEsol": 0.502, "LDA": 0.573, "one-shot HSE06": 0.673}, {"member": "1 Hf for Zr", "r²SCAN+rVV10": 0.083, "r²SCAN": 0.073, "PBEsol": 0.068, "LDA": 0.078, "one-shot HSE06": 0.058}, {"member": "1 Si for Zr", "r²SCAN+rVV10": 0.932, "r²SCAN": 1.013, "PBEsol": 0.883, "LDA": 0.81, "one-shot HSE06": 0.98}, {"member": "1 Sn for Zr", "r²SCAN+rVV10": 0.226, "r²SCAN": 0.241, "PBEsol": 0.144, "LDA": 0.143, "one-shot HSE06": 0.3}, {"member": "1 Ti for Zr", "r²SCAN+rVV10": 0.226, "r²SCAN": 0.215, "PBEsol": 0.169, "LDA": 0.236, "one-shot HSE06": 0.221}, {"member": "1 Nb for Zr and 1 N for O", "r²SCAN+rVV10": 0.109, "r²SCAN": 0.07, "PBEsol": 0.111, "LDA": 0.152, "one-shot HSE06": 0.084}, {"member": "1 Ta for Zr and 1 N for O", "r²SCAN+rVV10": 0.126, "r²SCAN": 0.072, "PBEsol": 0.112, "LDA": 0.164, "one-shot HSE06": 0.085}], "agreement": {"margin": 0.03, "all methods": {"on_each_member's_sign": {"agree": 25, "disagree": 0}, "on_each_pair's_order": {"agree": 276, "disagree": 3, "too_close_to_tell": 21}}, "r²SCAN against r²SCAN+rVV10": {"on_each_member's_sign": {"agree": 25, "disagree": 0}, "on_each_pair's_order": {"agree": 289, "disagree": 0, "too_close_to_tell": 11}, "mean_difference": 0.0052, "mean_absolute_difference_as_percent_of_the_mean_size": 5.8, "mean_absolute_difference_in_changes_between_members_as_percent_of_their_mean_size": 5.9}, "PBEsol against r²SCAN+rVV10": {"on_each_member's_sign": {"agree": 25, "disagree": 0}, "on_each_pair's_order": {"agree": 284, "disagree": 0, "too_close_to_tell": 16}, "mean_difference": -0.0234, "mean_absolute_difference_as_percent_of_the_mean_size": 7.2, "mean_absolute_difference_in_changes_between_members_as_percent_of_their_mean_size": 5.9}, "LDA against r²SCAN+rVV10": {"on_each_member's_sign": {"agree": 25, "disagree": 0}, "on_each_pair's_order": {"agree": 281, "disagree": 2, "too_close_to_tell": 17}, "mean_difference": -0.0324, "mean_absolute_difference_as_percent_of_the_mean_size": 13.9, "mean_absolute_difference_in_changes_between_members_as_percent_of_their_mean_size": 11.8}, "one-shot HSE06 against r²SCAN+rVV10": {"on_each_member's_sign": {"agree": 25, "disagree": 0}, "on_each_pair's_order": {"agree": 286, "disagree": 1, "too_close_to_tell": 13}, "mean_difference": -0.0258, "mean_absolute_difference_as_percent_of_the_mean_size": 12.7, "mean_absolute_difference_in_changes_between_members_as_percent_of_their_mean_size": 11.9}}}, {"quantity": "the solution energy in the middle, against the dopants' and the host's own compounds and free HF and H2O at 0 K, in eV for each atom of the first-named dopant", "methods_and_checks": ["Single points, in VASP unless another code is named, on r²SCAN+rVV10 structures that the learned potential PET-MAD searched, at 0 K with static nuclei. One-shot HSE06 is HSE06's energy and levels on r²SCAN+rVV10's orbitals, without self-consistency. Each member is in the lowest form that was found to keep its phase and its dopants' depth, and their sites in those needn't be alike. r²SCAN+rVV10's segregation energies, against 4 estimated from annealed surfaces (Y in ZrO2 and Al2O3, Ca in MgO and Mg in Al2O3): 143% off on average (our mark is 50%), and 3 are too large in size; 4 of 4 have the right sign. This missed our marks. Their trends across dopants, and the solution energies, are unchecked. A search with twice the effort, from another seed, found a lower form, by over 0.05 eV a cell, in 3 of 35 of the dopants' depths that keep their phase. The largest gain was 1.05 eV a cell, or 70% of their mean solution energy."], "members": [{"member": "1 Al for Zr and 1 F for O", "r²SCAN+rVV10": 0.466, "r²SCAN": 0.447, "PBEsol": 0.508, "LDA": 0.433, "one-shot HSE06": 0.544}, {"member": "1 La for Zr and 1 F for O", "r²SCAN+rVV10": 0.004, "r²SCAN": 0.05, "PBEsol": 0.039, "LDA": -0.178, "one-shot HSE06": 0.136}], "agreement": {"margin": 0.03, "all methods": {"on_each_member's_sign": {"agree": 1, "disagree": 1}, "on_each_pair's_order": {"agree": 1, "disagree": 0}}, "r²SCAN against r²SCAN+rVV10": {"on_each_member's_sign": {"agree": 1, "disagree": 0, "too_close_to_tell": 1}, "on_each_pair's_order": {"agree": 1, "disagree": 0}, "mean_difference": 0.0135, "mean_absolute_difference_as_percent_of_the_mean_size": 13.8, "mean_absolute_difference_in_changes_between_members_as_percent_of_their_mean_size": 14.1}, "PBEsol against r²SCAN+rVV10": {"on_each_member's_sign": {"agree": 1, "disagree": 0, "too_close_to_tell": 1}, "on_each_pair's_order": {"agree": 1, "disagree": 0}, "mean_difference": 0.0385, "mean_absolute_difference_as_percent_of_the_mean_size": 16.4, "mean_absolute_difference_in_changes_between_members_as_percent_of_their_mean_size": 1.5}, "LDA against r²SCAN+rVV10": {"on_each_member's_sign": {"agree": 1, "disagree": 0, "too_close_to_tell": 1}, "on_each_pair's_order": {"agree": 1, "disagree": 0}, "mean_difference": -0.108, "mean_absolute_difference_as_percent_of_the_mean_size": 45.7, "mean_absolute_difference_in_changes_between_members_as_percent_of_their_mean_size": 32.3}, "one-shot HSE06 against r²SCAN+rVV10": {"on_each_member's_sign": {"agree": 1, "disagree": 0, "too_close_to_tell": 1}, "on_each_pair's_order": {"agree": 1, "disagree": 0}, "mean_difference": 0.105, "mean_absolute_difference_as_percent_of_the_mean_size": 44.7, "mean_absolute_difference_in_changes_between_members_as_percent_of_their_mean_size": 11.7}}}, {"quantity": "the solution energy in the top layer, against the dopants' and the host's own compounds and free HF and H2O at 0 K, in eV for each atom of the first-named dopant", "methods_and_checks": ["Single points, in VASP unless another code is named, on r²SCAN+rVV10 structures that the learned potential PET-MAD searched, at 0 K with static nuclei. One-shot HSE06 is HSE06's energy and levels on r²SCAN+rVV10's orbitals, without self-consistency. Each member is in the lowest form that was found to keep its phase and its dopants' depth, and their sites in those needn't be alike. r²SCAN+rVV10's segregation energies, against 4 estimated from annealed surfaces (Y in ZrO2 and Al2O3, Ca in MgO and Mg in Al2O3): 143% off on average (our mark is 50%), and 3 are too large in size; 4 of 4 have the right sign. This missed our marks. Their trends across dopants, and the solution energies, are unchecked. A search with twice the effort, from another seed, found a lower form, by over 0.05 eV a cell, in 3 of 35 of the dopants' depths that keep their phase. The largest gain was 1.05 eV a cell, or 70% of their mean solution energy."], "members": [{"member": "1 Al for Zr and 1 F for O", "r²SCAN+rVV10": -0.551, "r²SCAN": -0.569, "PBEsol": -0.447, "LDA": -0.495, "one-shot HSE06": -0.527}, {"member": "1 La for Zr and 1 F for O", "r²SCAN+rVV10": -2.371, "r²SCAN": -2.321, "PBEsol": -2.188, "LDA": -2.443, "one-shot HSE06": -2.33}], "agreement": {"margin": 0.03, "all methods": {"on_each_member's_sign": {"agree": 2, "disagree": 0}, "on_each_pair's_order": {"agree": 1, "disagree": 0}}, "r²SCAN against r²SCAN+rVV10": {"on_each_member's_sign": {"agree": 2, "disagree": 0}, "on_each_pair's_order": {"agree": 1, "disagree": 0}, "mean_difference": 0.016, "mean_absolute_difference_as_percent_of_the_mean_size": 2.3, "mean_absolute_difference_in_changes_between_members_as_percent_of_their_mean_size": 3.7}, "PBEsol against r²SCAN+rVV10": {"on_each_member's_sign": {"agree": 2, "disagree": 0}, "on_each_pair's_order": {"agree": 1, "disagree": 0}, "mean_difference": 0.143, "mean_absolute_difference_as_percent_of_the_mean_size": 9.8, "mean_absolute_difference_in_changes_between_members_as_percent_of_their_mean_size": 4.3}, "LDA against r²SCAN+rVV10": {"on_each_member's_sign": {"agree": 2, "disagree": 0}, "on_each_pair's_order": {"agree": 1, "disagree": 0}, "mean_difference": -0.008, "mean_absolute_difference_as_percent_of_the_mean_size": 4.4, "mean_absolute_difference_in_changes_between_members_as_percent_of_their_mean_size": 7.0}, "one-shot HSE06 against r²SCAN+rVV10": {"on_each_member's_sign": {"agree": 2, "disagree": 0}, "on_each_pair's_order": {"agree": 1, "disagree": 0}, "mean_difference": 0.0325, "mean_absolute_difference_as_percent_of_the_mean_size": 2.2, "mean_absolute_difference_in_changes_between_members_as_percent_of_their_mean_size": 0.9}}}, {"quantity": "the solution energy in the middle, against the dopants' and the host's own compounds and free H2O at 0 K, in eV for each atom of the first-named dopant", "methods_and_checks": ["Single points, in VASP unless another code is named, on r²SCAN+rVV10 structures that the learned potential PET-MAD searched, at 0 K with static nuclei. One-shot HSE06 is HSE06's energy and levels on r²SCAN+rVV10's orbitals, without self-consistency. Each member is in the lowest form that was found to keep its phase and its dopants' depth, and their sites in those needn't be alike. r²SCAN+rVV10's segregation energies, against 4 estimated from annealed surfaces (Y in ZrO2 and Al2O3, Ca in MgO and Mg in Al2O3): 143% off on average (our mark is 50%), and 3 are too large in size; 4 of 4 have the right sign. This missed our marks. Their trends across dopants, and the solution energies, are unchecked. A search with twice the effort, from another seed, found a lower form, by over 0.05 eV a cell, in 3 of 35 of the dopants' depths that keep their phase. The largest gain was 1.05 eV a cell, or 70% of their mean solution energy."], "members": [{"member": "1 Al for Zr and 1 interstitial H", "r²SCAN+rVV10": 1.102, "r²SCAN": 1.117, "PBEsol": 1.055, "LDA": 0.979, "one-shot HSE06": 1.217}, {"member": "1 La for Zr and 1 interstitial H", "r²SCAN+rVV10": 0.709, "r²SCAN": 0.817, "PBEsol": 0.672, "LDA": 0.43, "one-shot HSE06": 0.927}, {"member": "1 Y for Zr and 1 interstitial H", "r²SCAN+rVV10": -0.023, "r²SCAN": 0.08, "PBEsol": 0.016, "LDA": -0.243, "one-shot HSE06": 0.206}], "agreement": {"margin": 0.03, "all methods": {"on_each_member's_sign": {"agree": 2, "disagree": 1}, "on_each_pair's_order": {"agree": 3, "disagree": 0}}, "r²SCAN against r²SCAN+rVV10": {"on_each_member's_sign": {"agree": 2, "disagree": 0, "too_close_to_tell": 1}, "on_each_pair's_order": {"agree": 3, "disagree": 0}, "mean_difference": 0.0753, "mean_absolute_difference_as_percent_of_the_mean_size": 12.3, "mean_absolute_difference_in_changes_between_members_as_percent_of_their_mean_size": 8.3}, "PBEsol against r²SCAN+rVV10": {"on_each_member's_sign": {"agree": 2, "disagree": 0, "too_close_to_tell": 1}, "on_each_pair's_order": {"agree": 3, "disagree": 0}, "mean_difference": -0.015, "mean_absolute_difference_as_percent_of_the_mean_size": 6.7, "mean_absolute_difference_in_changes_between_members_as_percent_of_their_mean_size": 7.6}, "LDA against r²SCAN+rVV10": {"on_each_member's_sign": {"agree": 2, "disagree": 0, "too_close_to_tell": 1}, "on_each_pair's_order": {"agree": 3, "disagree": 0}, "mean_difference": -0.207, "mean_absolute_difference_as_percent_of_the_mean_size": 33.9, "mean_absolute_difference_in_changes_between_members_as_percent_of_their_mean_size": 13.9}, "one-shot HSE06 against r²SCAN+rVV10": {"on_each_member's_sign": {"agree": 2, "disagree": 0, "too_close_to_tell": 1}, "on_each_pair's_order": {"agree": 3, "disagree": 0}, "mean_difference": 0.187, "mean_absolute_difference_as_percent_of_the_mean_size": 30.6, "mean_absolute_difference_in_changes_between_members_as_percent_of_their_mean_size": 10.1}}}, {"quantity": "the solution energy in the top layer, against the dopants' and the host's own compounds and free H2O at 0 K, in eV for each atom of the first-named dopant", "methods_and_checks": ["Single points, in VASP unless another code is named, on r²SCAN+rVV10 structures that the learned potential PET-MAD searched, at 0 K with static nuclei. One-shot HSE06 is HSE06's energy and levels on r²SCAN+rVV10's orbitals, without self-consistency. Each member is in the lowest form that was found to keep its phase and its dopants' depth, and their sites in those needn't be alike. r²SCAN+rVV10's segregation energies, against 4 estimated from annealed surfaces (Y in ZrO2 and Al2O3, Ca in MgO and Mg in Al2O3): 143% off on average (our mark is 50%), and 3 are too large in size; 4 of 4 have the right sign. This missed our marks. Their trends across dopants, and the solution energies, are unchecked. A search with twice the effort, from another seed, found a lower form, by over 0.05 eV a cell, in 3 of 35 of the dopants' depths that keep their phase. The largest gain was 1.05 eV a cell, or 70% of their mean solution energy."], "members": [{"member": "1 Al for Zr and 1 interstitial H", "r²SCAN+rVV10": -0.121, "r²SCAN": -0.105, "PBEsol": -0.071, "LDA": -0.159, "one-shot HSE06": -0.065}, {"member": "1 La for Zr and 1 interstitial H", "r²SCAN+rVV10": -1.8, "r²SCAN": -1.715, "PBEsol": -1.667, "LDA": -1.959, "one-shot HSE06": -1.736}, {"member": "1 Y for Zr and 1 interstitial H", "r²SCAN+rVV10": -1.615, "r²SCAN": -1.506, "PBEsol": -1.427, "LDA": -1.691, "one-shot HSE06": -1.46}], "agreement": {"margin": 0.03, "all methods": {"on_each_member's_sign": {"agree": 3, "disagree": 0}, "on_each_pair's_order": {"agree": 3, "disagree": 0}}, "r²SCAN against r²SCAN+rVV10": {"on_each_member's_sign": {"agree": 3, "disagree": 0}, "on_each_pair's_order": {"agree": 3, "disagree": 0}, "mean_difference": 0.07, "mean_absolute_difference_as_percent_of_the_mean_size": 5.9, "mean_absolute_difference_in_changes_between_members_as_percent_of_their_mean_size": 5.5}, "PBEsol against r²SCAN+rVV10": {"on_each_member's_sign": {"agree": 3, "disagree": 0}, "on_each_pair's_order": {"agree": 3, "disagree": 0}, "mean_difference": 0.124, "mean_absolute_difference_as_percent_of_the_mean_size": 10.5, "mean_absolute_difference_in_changes_between_members_as_percent_of_their_mean_size": 8.2}, "LDA against r²SCAN+rVV10": {"on_each_member's_sign": {"agree": 3, "disagree": 0}, "on_each_pair's_order": {"agree": 3, "disagree": 0}, "mean_difference": -0.091, "mean_absolute_difference_as_percent_of_the_mean_size": 7.7, "mean_absolute_difference_in_changes_between_members_as_percent_of_their_mean_size": 7.2}, "one-shot HSE06 against r²SCAN+rVV10": {"on_each_member's_sign": {"agree": 3, "disagree": 0}, "on_each_pair's_order": {"agree": 3, "disagree": 0}, "mean_difference": 0.0917, "mean_absolute_difference_as_percent_of_the_mean_size": 7.8, "mean_absolute_difference_in_changes_between_members_as_percent_of_their_mean_size": 5.9}}}]}